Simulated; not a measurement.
{"formula": "ZnSc2S4", "space_group": "Fd-3m", "property": "an insulator's optical gap, which is its quasiparticle gap less the exciton's binding", "method": {"name": "G₀W₀ with the Wannier–Mott model, starting from the crystal as relaxed in r²SCAN", "program": "dft", "as_run": ["Optical gap by G₀W₀, with the Wannier–Mott model in place of the Bethe–Salpeter equation, in the DFT code, from r²SCAN's states on its structure from r²SCAN. Spin–orbit coupling, phonons and the ions' screening are left out."], "by_quantity": ["optical gap: G₀W₀ and the Wannier–Mott model, for the lowest exciton, which may be dark or indirect; with the binding by the Wannier–Mott model"], "in_general": "The lowest singlet exciton's binding energy is taken off G₀W₀'s gap from r²SCAN, which copper can make 1 eV too low. Spin–orbit coupling, phonons and the ions' screening are left out. The result missed 45 measured optical gaps above 3 eV by 0.4 eV on average, against HSE06's 0.8. It was 0.3 eV too high in d⁰ and f⁰ oxides under 5 eV, probably partly because our basis is incomplete, and averaged 0.3 too low above 5 eV. The DFT code calculates the quasiparticle levels and solves the equation. Our own scripts extrapolate both in k-points and basis, subtract the binding from the gap, and use the Wannier–Mott formula for an exciton that is too wide.", "caveats": ["No parameter was fitted to measurement, but r²SCAN is G₀W₀'s usual start here because it came nearest to measured gaps in tests, which may have included this crystal."]}, "notes": ["Optical gap by G₀W₀, with the Wannier–Mott model in place of the Bethe–Salpeter equation, in the DFT code, from r²SCAN's states on its structure from r²SCAN. Spin–orbit coupling, phonons and the ions' screening are left out."], "structure": {"origin_choice": 2, "cell": {"a": 10.491}, "sites": [["Zn", "8a", 0.125, 0.125, 0.125], ["Sc", "16d", 0.5, 0.5, 0.5], ["S", "32e", 0.2545, 0.2545, 0.2545]], "relaxed_in": "r²SCAN", "starting_structure": "a calculated one from the Materials Project"}, "values": {"optical_gap_by_G₀W₀_and_the_Wannier–Mott_model_in_eV": "2.02 (with the binding by the Wannier–Mott model)", "energy_of_the_lowest_direct_exciton_by_G₀W₀_and_the_Wannier–Mott_model_in_eV": 2.02, "excess_of_the_least_direct_gap_over_the_band_gap_by_G₀W₀_before_the_exciton_in_eV": 0, "binding_energy_of_the_exciton_that_the_optical_gap_counts_in_eV": "0.05 (by the Wannier–Mott model)", "band_gap_by_G₀W₀_before_the_exciton_in_eV": 2.07, "is_found_to_have_a_dark_or_weak_lowest_exciton_with_no_bright_line_within_0.4_eV_(counted_as_no_if_its_brightness_isn't_calculated)": false}, "notes_on_the_results": {"notes": ["Band gap by G₀W₀: 2.07 eV, direct, at Γ.", "The bands' curvature at r²SCAN's least direct gap suggests an exciton with a radius of 20 Å, too wide for the equation's k-meshes, so the equation wasn't tried. The Wannier–Mott model stands in, with r²SCAN's masses and an electronic permittivity of 6.80 by perturbation theory. It gives a binding energy of 0.05 eV. The exciton's brightness isn't calculated.", "Optical gap: 2.02 eV, with a numerical error of about 0.06 eV."], "on_the_method": {"caveats": ["The bands' curvature at r²SCAN's least direct gap suggests an exciton with a radius of 20 Å, too wide for the equation's k-meshes, so the equation wasn't tried. The Wannier–Mott model stands in, with r²SCAN's masses and an electronic permittivity of 6.80 by perturbation theory. It gives a binding energy of 0.05 eV."], "uncertainty_of_the_calculation": {"optical gap": "0.06 eV"}}}, "run_times": {"this_calculation": ["G₀W₀@r²SCAN quasiparticle energies with their ground state, 4 runs (14 atoms): from 14 s (4 k-points, 771 bands, 105 eV screening cutoff) to 29 s (4 k-points, 1,455 bands, 165 eV screening cutoff) on 4 vCPUs (AMD EPYC), summing to 83 s.", "G₀W₀@r²SCAN quasiparticle energies with their ground state, 2 runs (14 atoms): 27 s (4×4×4 k-mesh, 713 bands, 100 eV screening cutoff) and 41 s (4 k-points, 2,814 bands, 260 eV screening cutoff) on 16 vCPUs (AMD EPYC).", "r²SCAN single point with band energies (14 atoms, 5×5×5 k-mesh, bands at 3 k-points): 6 s on 4 vCPUs (Intel Xeon 6975P-C).", "r²SCAN single point with band energies (14 atoms, 5×5×5 k-mesh, bands at 53 k-points): 8 s on 16 vCPUs (AMD EPYC).", "r²SCAN DFPT permittivity and Born charges with their ground state (14 atoms, 6×6×6 k-mesh, 6×6×6 k-mesh for the field's response in a reduced basis, 10×10×10 k-mesh for the sum of the electric susceptibility): 2.0 min on 16 vCPUs (Intel Xeon).", "Together these used 58 vCPU-minutes."]}}